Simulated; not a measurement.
{"formula": "Mn6CoIr", "space_group": "Amm2", "property": "electric field gradients and quadrupole couplings", "method": {"name": "r²SCAN", "program": "dft", "known_error": "These runs use the DFT code's usual PAW data, as the ground state did."}, "notes": ["The gradients are for atoms at rest. Vzz is the tensor's principal value of largest size. A coupling is the size of eQVzz/h, for the isotope's tabulated quadrupole moment Q (Stone, IAEA, INDC(NDS)-0833, 2021). A site's number counts its element's sites in the structure's order.", "Spin–orbit coupling is left out, which can move the gradients at and beside Ir. In our tests it moved some heavy elements' by next to nothing, and Bi's in Bi₂Se₃ by over half.", "The gradients are those of the magnetic state, whose order, uneven filling of the orbitals or slight distortion can give a site a gradient or an asymmetry that the structure's symmetry forbids. Where it makes a site's atoms differ, the largest is given. An NQR line leaves out the hyperfine field of that order, which would split it.", "The remaining notes are on the crystal's structure and ground state.", "r²SCAN puts the magnetic metals Cr, Fe and Co too low in energy beside many of their compounds, so one that has been made can seem unstable, most of all where that element is among its competing phases.", "r²SCAN can give a metal moments that are too large, or that the real one lacks, and can choose the wrong order.", "r²SCAN's large moments on Mn made several metals' volumes over 5% too large in our tests."], "caution": "Some of these results are doubtful; see the notes after them.", "values": {"sites": {"Mn1": {"Vzz_1e21_V_per_m2": -1.7, "asymmetry": 0.75, "isotope": "55Mn", "quadrupole_coupling_size_MHz": 13.6, "highest_NQR_line_MHz": 3.74}, "Mn2": {"Vzz_1e21_V_per_m2": -1.54, "asymmetry": 0.72, "isotope": "55Mn", "quadrupole_coupling_size_MHz": 12.3, "highest_NQR_line_MHz": 3.41}, "Mn3": {"Vzz_1e21_V_per_m2": 2.3, "asymmetry": 0.78, "isotope": "55Mn", "quadrupole_coupling_size_MHz": 18.4, "highest_NQR_line_MHz": 5.04}, "Mn4": {"Vzz_1e21_V_per_m2": -3.34, "asymmetry": 0.93, "isotope": "55Mn", "quadrupole_coupling_size_MHz": 26.6, "highest_NQR_line_MHz": 7.13}, "Co": {"Vzz_1e21_V_per_m2": 1.31, "asymmetry": 0.21, "isotope": "59Co", "quadrupole_coupling_size_MHz": 13.3, "highest_NQR_line_MHz": 2.83}, "Ir": {"Vzz_1e21_V_per_m2": 9.54, "asymmetry": 0.01, "Vzz_axis": "along b (towards a neighbouring Mn)", "isotope": "191Ir", "quadrupole_coupling_size_MHz": 188, "highest_NQR_line_MHz": 94.1}}}, "structure": {"cell": {"a": 4.354, "b": 5.634, "c": 8.869}, "sites": [["Mn", "2a", 0, 0, 0], ["Mn", "2b", 0.5, 0, 0.3161], ["Mn", "4d", 0, 0.2411, 0.2645], ["Mn", "4e", 0.5, 0.2493, 0.5538], ["Co", "2a", 0, 0, 0.5257], ["Ir", "2b", 0.5, 0, 0.7992]], "relaxed_in": "r²SCAN", "starting_structure": "a calculated one from the Open Quantum Materials Database"}, "ground_state": {"method": "r²SCAN", "program": "dft", "energy_above_hull_meV_per_atom": 46, "magnetic_order": "ferrimagnetic", "kind_of_order_is_decided_in_this_method": false}, "notes_on_the_results": {"notes": ["By Löwdin's projections in the DFT code, Ir's d orbitals hold 8.22 electrons, and dxy + dx²−y² − (dxz + dyz)/2 − dz² is +0.01, with z along the axis of Vzz. These counts move charge from anions to cations, so they compare only between sites with like neighbours, and to about 0.03 electron. A positive imbalance makes Vzz more positive, but uneven p orbitals, which aren't counted, often outweigh it.", "The gradient at Ir is less sure than the known error says.", "At Mn1, Mn2, Mn3, Mn4 and Co, a coarser mesh of k-points may change the gradient by up to a quarter, or by 0.04 × 10²¹ V/m² where it is small.", "Where the asymmetry is near 1, Vzz's sign and axis say little.", "The remaining notes are on the crystal's structure and ground state.", "The crystal's relaxation began in space group P-6m2 with 8 atoms in the primitive cell, and didn't keep that symmetry.", "The magnetic order is undecided, since the runs disagree on how the lowest states rank.", "A non-collinear magnetic order, of which none was calculated, is likely to be lower."]}, "run_times": {"this_property": ["r²SCAN single point with electric field gradients (8 atoms, 3,840 k-points, spin-polarised): 2.0 min on 16 vCPUs (Intel Xeon).", "r²SCAN single point with electric field gradients on a coarser k-mesh as a check (8 atoms, 1,728 k-points, spin-polarised): 92 s on 16 vCPUs (Intel Xeon).", "r²SCAN single point (8 atoms, 768 k-points, spin-polarised): 46 s on 16 vCPUs (AMD EPYC).", "Together these used 69 vCPU-minutes."]}}